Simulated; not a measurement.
{"formula": "Ca2SiO4", "space_group": "Pnma", "property": "refractive index and optical absorption", "method": {"name": "r²SCAN by independent particles, moved to HSE06's gap, without excitons, local fields, phonons or spin–orbit coupling", "program": "dft", "known_error": "In our tests on 54 crystals with direct gaps over 1.2 eV, it missed the refractive index measured below the gap by 3% on average, while Abbe numbers were about a quarter too high, and absorption near the edge was often only half the measured."}, "notes": ["The onsets share the error of HSE06's gap. In our tests on 19 crystals other than halides to which it gave over 6 eV, HSE06 missed the measured gap, mostly an edge of absorption, by 0.65 eV on average, and was usually too narrow.", "The remaining notes are on the crystal's structure and ground state.", "The gap in r²SCAN is typically 20 to 30% too narrow, by our tests."], "caution": "The crystal's structure or ground state is in some doubt; see the notes after the results.", "values": {"refractive_index_at_long_wavelengths": 1.7, "electronic_permittivity": 2.89, "refractive_index_at_589_nm": 1.72, "birefringence_at_long_wavelengths": 0.007, "birefringence_at_589_nm": 0.007, "abbe_number": 58, "onset_of_direct_absorption_at_1_per_μm_eV": 6.71, "onset_above_band_gap_eV": 0.52, "onset_of_direct_absorption_at_10_per_μm_eV": 7.4, "direct_absorption_at_589_nm_per_μm": 0, "efficiency_of_an_ideal_solar_cell_0.5_μm_thick_by_direct_absorption_percent": 0.0}, "measured": ["Measured: refractive index 1.654 (powder, at 589 nm, greatest principal value, petrographic microscope).", "Measured: size of the birefringence 0.012 (γ)."], "structure": {"cell": {"a": 9.697, "b": 7.016, "c": 5.345}, "sites": [["Ca", "4a", 0, 0, 0], ["Ca", "4c", 0.1509, 0.25, 0.4906], ["Si", "4c", 0.3211, 0.25, 0.9918], ["O", "4c", 0.1527, 0.25, 0.9493], ["O", "4c", 0.3653, 0.25, 0.2894], ["O", "8d", 0.1181, 0.561, 0.3562]], "relaxed_in": "r²SCAN", "starting_structure": "a calculated one from the Materials Project"}, "ground_state": {"method": "r²SCAN", "program": "dft", "energy_above_hull_meV_per_atom": 40, "magnetic_order": "none"}, "notes_on_the_results": {"notes": ["Every transition is moved up by 0.98 eV, which makes the least direct gap 6.19 eV, as in HSE06. That is also its band gap.", "The transition across r²SCAN's least direct gap, at Γ, is forbidden or nearly so: its Kane energy 2|p|²/m is under 0.01 eV. The first transition at that point whose mean Kane energy is 1 eV or more lies 1.02 eV higher.", "Direct absorption that is under 1 per μm, but can still matter in a thick piece, begins at the least direct gap of 6.19 eV.", "Some polarisation reaches 1 per μm at 6.60 eV, and at 7.18 eV all of them do, a spread of 0.58 eV. By axis, it is first reached at 6.66 eV along a, 7.18 eV along b and 6.60 eV along c.", "Up to 13 eV, the mean ε₂, smoothed by 0.1 eV, has peaks of 3.6 at 9.7 eV and 3.5 at 11.6 eV.", "The remaining notes are on the crystal's structure and ground state.", "The crystal's relaxation began in space group P2_1/c with 28 atoms in the primitive cell, and ended within 0.03 Å of the higher symmetry of space group Pnma.", "The crystal lies 40 meV per atom above another structure of this formula, a measured one (COD 9014595) in space group Pnma too but with its atoms arranged differently."]}, "run_times": {"this_property": ["HSE06 single point with band energies (28 atoms, 18 k-points, bands at 6 k-points): 20 s on 16 vCPUs (AMD EPYC).", "r²SCAN single point with independent-particle optics (28 atoms, 48 k-points, 24-point k-mesh for the optics, 216 bands, k·p interpolation between the k-points): 3.2 min on 4 vCPUs (Intel Xeon).", "r²SCAN single point with independent-particle optics (28 atoms, 48 k-points, 1 k-point for the optics, 92 empty bands): 33 s on 4 vCPUs (AMD EPYC).", "Together these used 20 vCPU-minutes."]}}